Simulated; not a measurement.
{"formula": "CaMg2Ru", "space_group": "Cmcm", "property": "electric field gradients and quadrupole couplings", "method": {"name": "r²SCAN", "program": "dft", "known_error": "In our tests on 74 crystals, 83 quadrupole couplings of various elements lay typically 10% from the measured ones, and within 25% four times in five, though small ones can be far off."}, "notes": ["The gradients are for atoms at rest. Vzz is the tensor's principal value of largest size. A coupling is the size of eQVzz/h, for the isotope's tabulated quadrupole moment Q (Stone, IAEA, INDC(NDS)-0833, 2021)."], "caution": "Some of these results are doubtful; see the notes after them.", "values": {"sites": {"Ca": {"Vzz_1e21_V_per_m2": 2.66, "asymmetry": 0.9, "isotope": "43Ca", "quadrupole_coupling_size_MHz": 2.62, "highest_NQR_line_MHz": 0.513}, "Mg": {"Vzz_1e21_V_per_m2": 1.54, "asymmetry": 0.44, "Vzz_axis": "along b", "isotope": "25Mg", "quadrupole_coupling_size_MHz": 7.43, "highest_NQR_line_MHz": 2.15}, "Ru": {"Vzz_1e21_V_per_m2": -2.96, "asymmetry": 0.85, "isotope": "101Ru", "quadrupole_coupling_size_MHz": 32.9, "highest_NQR_line_MHz": 8.93}}}, "structure": {"cell": {"a": 4.259, "b": 10.268, "c": 8.083}, "sites": [["Ca", "4c", 0, 0.0554, 0.25], ["Mg", "8f", 0, 0.3373, 0.0629], ["Ru", "4c", 0, 0.7647, 0.25]], "relaxed_in": "r²SCAN", "starting_structure": "a calculated one from the Alexandria database"}, "ground_state": {"method": "r²SCAN", "program": "dft", "energy_above_hull_meV_per_atom": 135, "magnetic_order": "none"}, "notes_on_the_results": {"notes": ["At Ca and Ru, a coarser mesh of k-points may change the gradient by up to a quarter, or by 0.04 × 10²¹ V/m² where it is small.", "Where the asymmetry is near 1, Vzz's sign and axis say little."]}, "run_times": {"this_property": ["r²SCAN single point with electric field gradients, 2 runs (8 atoms): 10 s (1,024 k-points) and 22 s (2,240 k-points) on 16 vCPUs (Intel Xeon)."]}}